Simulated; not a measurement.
{"material": "amorphous C₅₈H₄₂ at 1.526 g/cm³", "nominal_atomic_percent": {"C": 58.0, "H": 42.0}, "how_its_cells_were_made": "Learned potentials (NEPs) cooled 6 melts of about 143 atoms (starting temperature 4000 K) at 8.8 K/ps, at the stated density. Of several coolings of each, the amorphous one of lowest energy was annealed by the learned potential PET-MAD. The amorphous ones were 6 from NEP89. VASP, in r²SCAN+rVV10 without spin, then relaxed each glass's atoms at 0 K. Springs hindered gas molecules from forming while it was hot. The density is an input. So fast a quench leaves far more dangling bonds than a real film has, and the composition may really crystallise or unmix.", "cell": "Number 2 of 5. One cell's values scatter about the glass's.", "atoms_in_the_cell": {"C": 83, "H": 60}, "structure": {"method": "A learned potential's quench, last relaxed in r²SCAN+rVV10 by our DFT code.", "cubic_cell_side_angstrom": 10.479, "positions_angstrom": {"C": [[5.3, 0.53, 2.93], [3.04, 5.23, 2.91], [4.93, 2.85, 0.04], [5.09, 5.78, 7.56], [9.39, 9.7, 1.12], [4.13, 8.3, 5.9], [6.8, 5.63, 2.85], [0.86, 1.44, 5.01], [5.54, 1.59, 2.04], [5.98, 0.52, 4.18], [9.72, 3.19, 3.49], [3.7, 4.03, 6.49], [3.6, 10.11, 1.39], [7.75, 8.51, 7.48], [8.32, 0.18, 0.71], [1.72, 4.15, 8.14], [3.3, 0.71, 9.7], [2.77, 8.35, 3.46], [3.9, 4.34, 5.0], [0.59, 2.31, 1.37], [4.34, 5.58, 2.48], [10.39, 2.2, 5.65], [2.18, 0.74, 7.15], [7.13, 7.08, 3.33], [4.19, 2.96, 9.39], [8.02, 5.19, 0.7], [2.02, 8.29, 2.14], [7.2, 1.34, 4.29], [4.82, 1.7, 0.87], [1.36, 5.88, 6.48], [8.29, 0.94, 10.09], [2.72, 1.94, 7.67], [0.88, 7.21, 4.52], [10.06, 5.57, 8.13], [9.44, 4.95, 9.2], [4.27, 10.09, 2.64], [1.52, 7.82, 9.61], [3.92, 0.67, 0.49], [4.51, 6.27, 1.15], [6.01, 8.41, 10.04], [2.57, 10.06, 9.26], [2.22, 7.69, 4.55], [8.32, 5.53, 9.83], [1.0, 1.54, 3.63], [6.22, 1.26, 7.15], [6.2, 6.9, 9.71], [8.57, 8.97, 6.28], [0.83, 5.16, 7.55], [2.28, 8.98, 10.17], [2.75, 6.29, 6.51], [3.79, 5.47, 6.99], [8.59, 3.82, 5.61], [2.45, 3.29, 7.05], [5.41, 5.28, 3.3], [1.45, 6.9, 1.84], [7.78, 4.69, 3.51], [9.51, 6.82, 7.77], [9.29, 0.98, 8.99], [3.89, 9.16, 3.65], [2.1, 10.09, 7.95], [5.44, 10.29, 5.24], [6.33, 4.81, 5.52], [2.87, 4.5, 4.1], [5.21, 4.8, 4.63], [7.6, 4.51, 4.92], [0.23, 2.38, 2.84], [1.84, 5.67, 2.2], [8.96, 4.27, 1.37], [6.9, 5.68, 1.34], [7.61, 6.6, 9.22], [8.8, 4.08, 2.83], [3.04, 7.47, 5.7], [9.59, 3.1, 4.92], [2.66, 9.09, 1.01], [1.85, 0.56, 5.7], [0.46, 6.38, 5.49], [4.49, 9.25, 4.94], [8.28, 7.3, 8.2], [5.89, 6.24, 0.59], [6.26, 4.97, 7.02], [3.39, 1.88, 8.9], [5.12, 6.55, 8.68], [5.66, 0.16, 6.64]], "H": [[9.98, 4.59, 1.14], [8.5, 3.65, 6.68], [9.05, 8.67, 1.03], [6.2, 1.41, 8.22], [7.48, 0.26, 1.39], [7.2, 5.44, 7.33], [0.98, 3.25, 0.97], [1.57, 9.99, 5.54], [6.73, 8.28, 7.15], [4.29, 3.87, 8.81], [1.08, 4.9, 2.1], [8.75, 8.15, 5.57], [1.78, 0.95, 3.15], [5.03, 8.57, 10.47], [8.16, 7.34, 3.07], [1.75, 3.17, 6.23], [1.74, 6.9, 10.14], [1.87, 4.19, 4.36], [0.43, 7.96, 9.66], [10.07, 0.22, 9.09], [10.07, 7.45, 7.11], [4.15, 7.3, 1.23], [6.67, 2.04, 6.55], [1.64, 9.21, 7.51], [8.87, 3.29, 0.87], [1.2, 3.49, 8.84], [0.46, 6.94, 1.39], [8.03, 9.75, 5.75], [10.28, 2.15, 6.73], [8.8, 0.85, 8.02], [4.57, 3.46, 6.81], [9.54, 9.38, 6.57], [9.93, 6.0, 5.49], [7.66, 9.35, 8.17], [6.08, 9.03, 9.15], [1.1, 8.88, 2.33], [1.77, 7.66, 8.57], [4.16, 6.98, 8.96], [1.39, 1.57, 1.25], [9.87, 4.05, 9.62], [7.8, 1.08, 5.15], [9.65, 9.87, 2.17], [10.24, 2.0, 0.75], [5.59, 3.65, 0.35], [6.97, 2.41, 4.37], [10.3, 9.81, 0.53], [7.43, 1.6, 9.98], [0.21, 7.52, 3.74], [6.45, 7.8, 2.86], [6.24, 2.37, 2.29], [4.67, 8.22, 6.82], [2.8, 0.67, 5.15], [6.76, 8.74, 0.28], [9.8, 1.95, 8.94], [7.01, 7.15, 4.42], [7.81, 1.23, 3.4], [3.82, 5.81, 0.43], [6.28, 4.0, 7.55], [5.19, 9.98, 7.36], [2.49, 4.67, 8.73]]}}, "density": {"method": "It's an input.", "g_per_cm3": 1.53}, "pressure": {"method": "The static pressure at that density, in r²SCAN+rVV10 by our DFT code.", "known_error": "It was within 1.5 GPa of VASP's in 19 films. It depends on the quench, and isn't a prediction of a deposited film's stress.", "gpa": 1.6}, "thermal_conductivity": {"method": "Calculated by the harmonic theory of Allen and Feldman, in r²SCAN+rVV10 without spin, by our plane-wave PAW DFT code. That relaxed the cell's atoms again at its volume, to 0.003 eV/Å, and found its force constants by perturbation theory, at 500 eV and the k-point (¼, ¼, ¼). They were interpolated to 4×4×4 wavevectors. The long-ranged forces of the Born charges are left out in this cell, where the filled and empty levels at that k-point, which may be a defect's, lie within 0.5 eV, and the levels there are smeared by 0.05 eV. A mode's diffusivity sums its couplings to the others by the heat flux, and we gave that sum's delta function a Gaussian's standard deviation of 2.4 meV, which is four spacings of the lower half of the modes. The modes have Bose–Einstein statistics, and the structure is frozen at every temperature. Anharmonicity, the long free paths of sound waves, any electrons' heat and a film's interfaces are left out.", "known_error": "It failed its check, and can read far too low. For 17 films of silicon nitride, silicon and carbon at room temperature, it gave a median 0.7 of the measured value, and 0.4 to 1.0 for eight in ten. It told them apart no better than one constant does. Hydrogenated silicon came out at a third of the measured value, and a bulk diamond-like carbon at under a tenth. Three carbon films read 0.8 to 1.5 at room temperature, and 0.4 to 0.9 at 100 K.", "at_300_k_w_per_m_k": 0.726, "along_x_y_and_z_at_300_k_w_per_m_k": [0.636, 0.528, 1.01], "by_temperature_w_per_m_k": {"100 K": 0.292, "150 K": 0.427, "200 K": 0.544, "250 K": 0.643, "300 K": 0.726, "400 K": 0.852, "500 K": 0.94, "600 K": 1.0}}, "notes_on_the_results": {"remarks": ["At this density 1 of the 6 melts ended with a large hole, or with no network that runs through the cell in all three directions, and is left out.", "The cells together hold free molecules, which a real film might lose: 1 C2H6, 1 C4H8."]}, "run_times": ["r²SCAN+rVV10 relaxation, perturbation theory and Allen–Feldman sums in our DFT code (143 atoms): 626 s on 16 vCPUs (AMD EPYC)."]}